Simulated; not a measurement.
{"material": "amorphous SiO₂/largely crystalline HfO₂ with an oxide layer of 50% B and 50% Mg", "family": "dipole layers between amorphous silica and largely crystalline hafnia", "design": {"dopant": "Mg", "codopant": "B", "share": 50}, "added_cations_1e14_per_cm2": {"B": 3.63, "Mg": 3.63}, "method": "Learned potentials made this structure. NEP89 quenched the two films, and PET-MAD relaxed them, and then, with every mass set to 25 u, melted the middle of the stack at 5000 K, held it at 3200 K for 4.5 ps, cooled it to 1400 K in 9 ps and then to 100 K, and relaxed it. r²SCAN at 500 eV (PAW, Γ point, dipole correction) then relaxed it for up to 12 steps, towards 0.12 eV/Å. Atoms tagged 0 stayed where the potentials put them, and those tagged 2 moved as one body. The undoped stacks' and crystalline oxides' values were calculated beforehand in the DFT code, with the same PAW files. A threshold shift is the vacuum step of a blank, which is the same stack with a layer of HfO₂, less this stack's.", "check_against_measurements": "This method missed its check: for six elements, differences between mean shifts were 0.32 V off, where 0.25 was allowed and predicting no change gives 0.44. That supports a large change's direction, and not its size. The other quantities are unchecked.", "limits": "There is no silicon channel, gate metal or fixed charge, and the layer was put at the interface by hand. The potentials have no explicit long-range electrostatics. PET-MAD's energies favour large dipoles more than r²SCAN's do, so it probably exaggerates differences between layers. The slab's free faces can set its gap. The melt's height is fixed by an assumed volume for each oxide, which the added thickness mostly repeats.", "note": "This is one small glass. Its step scatters from glass to glass by 0.6 to 1.2 V, depending on the layer, so only the mean of many is a prediction. A state's shares are as the DFT code divides it among the atoms, and another division would give other shares.", "zero_of_the_shifts": "The blank only adds HfO₂ to HfO₂, which should shift nothing, yet its vacuum step lies 0.26 ± 0.05 V from that of the stack with no layer, for an unknown cause. So the zero of these shifts is unsure by about that much, and those from the blank were mostly more negative than the measured ones. This layer's mean shift is negative from the blank and positive from the stack with no layer, so the calculation doesn't show which way it moves a threshold.", "threshold_shift_of_all_cells_V": {"mean": -0.23, "standard_error": 0.079, "cells": 127, "mean_from_the_stack_with_no_layer": 0.039}, "r2SCAN": {"vacuum_step_hafnia_less_silica_eV": -2.382, "slab_gap_eV": 3.356, "highest_filled_state_shares": {"O": 0.94, "Si": 0.04, "Hf": 0.01, "B": 0.0, "Mg": 0.01}, "lowest_empty_state_shares": {"O": 0.42, "Si": 0.0, "Hf": 0.58, "B": 0.0, "Mg": 0.0}, "threshold_shift_V": 1.087, "largest_force_left_eV_per_angstrom": 0.116, "dopants": {"B": {"effective_coordination_number": 3.19, "oxygen_bond_angstrom": 1.401, "share_of_its_oxygens_on_Si": 0.15, "share_of_its_oxygens_on_Hf": 0.85}, "Mg": {"effective_coordination_number": 4.1, "oxygen_bond_angstrom": 2.004, "share_of_its_oxygens_on_Si": 0.33, "share_of_its_oxygens_on_Hf": 0.67}}, "Si_O_Si_bridges": 44, "oxygens_on_one_Si": 8, "O_O_bonds": 0}, "structure_from_the_learned_potentials": {"cell_angstrom": [10.5, 10.5, 28.0], "elements": "O O Si O O O O Si O O O Si O O O Si O Si Si O O O O O O O Si O Si Si O O O Si O O Si O Si O Si O O O O Si O O Si O Si O O O O Si O O Si O O Si Si O O Si Si O Si Si O O O O Hf O O O O O O O O O Hf Hf O Hf Hf O O Hf O Hf O O O Hf O Hf Hf O O O O O O Hf Hf O O O Hf Hf O O Hf O Hf O O Hf O O O Hf O O O O Hf Hf O Hf O O O Hf O O O O Hf Hf O O O O O O O B B Mg O Mg B Mg Mg O B O", "tags": "100010011000011001001011001001101010111110011001111100111000010011110011221211122212221211122112112121212221221112121211222212211112221121112121111111111111111111", "positions_angstrom": [[6.356, 9.075, 9.839], [10.329, 9.98, 5.422], [3.38, 1.358, 6.126], [6.757, 5.049, 8.319], [0.79, 9.355, 9.87], [6.169, 8.656, 5.622], [4.841, 9.188, 7.805], [3.575, 8.546, 11.751], [3.9, 4.493, 12.56], [3.032, 5.545, 5.197], [8.821, 7.913, 5.498], [7.364, 7.682, 6.166], [7.902, 3.769, 6.35], [8.34, 7.774, 10.555], [3.179, 2.068, 10.394], [0.332, 0.782, 6.241], [10.494, 8.426, 7.531], [4.176, 2.074, 9.132], [10.331, 9.633, 8.62], [9.469, 2.91, 8.347], [9.333, 4.081, 10.763], [4.723, 3.605, 8.947], [5.6, 5.406, 10.688], [5.233, 0.866, 9.417], [10.488, 4.592, 6.642], [1.016, 7.548, 5.232], [10.285, 3.496, 9.624], [3.54, 8.05, 5.86], [9.413, 3.357, 6.786], [4.806, 5.72, 12.063], [1.547, 0.501, 11.84], [0.295, 0.471, 7.844], [0.624, 2.272, 10.23], [10.304, 8.426, 5.9], [3.925, 6.998, 11.688], [1.853, 0.997, 5.805], [0.844, 9.598, 11.462], [4.245, 9.268, 13.03], [2.783, 3.814, 13.562], [7.613, 4.311, 12.673], [1.821, 1.981, 11.251], [9.912, 2.078, 5.918], [6.963, 6.157, 5.862], [6.949, 3.213, 10.357], [0.819, 4.656, 9.114], [3.625, 4.202, 5.964], [1.872, 6.428, 7.363], [1.952, 8.592, 12.129], [7.732, 8.53, 9.232], [3.827, 9.284, 10.325], [6.044, 4.316, 9.594], [9.842, 9.464, 12.02], [3.558, 1.579, 7.732], [3.666, 2.724, 5.274], [8.541, 1.904, 12.147], [5.013, 9.762, 9.316], [6.086, 1.028, 14.128], [4.324, 0.111, 5.658], [2.386, 6.914, 5.879], [5.187, 4.408, 6.331], [7.48, 7.823, 7.765], [8.57, 8.402, 12.068], [4.714, 9.126, 6.203], [2.556, 3.998, 7.187], [9.136, 7.17, 12.942], [6.966, 5.095, 13.902], [8.115, 3.29, 11.528], [1.844, 2.9, 12.56], [6.7, 4.818, 6.708], [1.29, 4.928, 7.599], [5.838, 6.103, 13.272], [8.767, 9.759, 8.985], [6.453, 5.689, 22.738], [1.203, 8.443, 20.978], [1.164, 3.429, 18.233], [1.195, 5.715, 20.786], [2.404, 8.042, 15.487], [3.908, 9.774, 15.835], [8.771, 2.606, 15.602], [4.707, 8.445, 20.966], [4.705, 0.47, 20.781], [6.453, 0.439, 22.734], [9.465, 6.929, 18.722], [2.95, 5.69, 22.732], [9.956, 9.563, 21.275], [8.201, 1.726, 22.371], [6.312, 4.053, 14.953], [8.202, 6.975, 22.368], [1.376, 0.112, 18.602], [0.776, 2.924, 16.324], [10.252, 6.923, 15.034], [4.703, 1.728, 22.365], [4.702, 3.194, 20.976], [5.028, 9.916, 17.65], [6.264, 4.375, 19.201], [9.953, 8.128, 22.803], [2.91, 4.167, 19.239], [8.659, 1.292, 18.893], [6.451, 8.13, 22.79], [4.817, 6.121, 18.485], [4.703, 6.98, 22.36], [0.866, 10.192, 14.506], [6.451, 2.88, 22.799], [0.016, 1.8, 18.844], [1.199, 3.191, 20.975], [9.95, 5.686, 22.738], [8.209, 8.44, 20.978], [8.22, 8.477, 18.404], [9.948, 4.31, 21.268], [9.949, 2.878, 22.796], [3.26, 9.878, 18.89], [10.018, 4.363, 19.237], [8.224, 5.203, 18.582], [2.949, 4.311, 21.268], [9.763, 9.792, 19.225], [2.956, 8.129, 22.789], [0.413, 8.712, 15.887], [9.956, 0.437, 22.747], [10.379, 1.348, 15.366], [1.104, 8.507, 17.804], [2.95, 2.879, 22.795], [2.956, 9.562, 21.264], [8.208, 0.464, 20.79], [4.704, 5.715, 20.783], [4.551, 4.461, 17.339], [1.201, 1.726, 22.367], [2.957, 0.438, 22.732], [9.015, 4.736, 16.728], [3.112, 6.894, 19.076], [6.842, 6.813, 18.316], [5.361, 2.373, 15.276], [6.453, 4.311, 21.27], [8.199, 3.186, 20.975], [1.2, 6.977, 22.367], [6.597, 9.556, 16.081], [4.403, 7.861, 17.053], [8.2, 5.714, 20.786], [1.184, 6.747, 18.816], [5.167, 1.512, 17.279], [2.586, 1.879, 18.32], [1.198, 0.468, 20.786], [0.407, 0.196, 16.844], [6.459, 9.563, 21.264], [4.422, 2.97, 18.59], [6.44, 9.456, 19.074], [7.382, 9.214, 12.802], [8.059, 2.995, 17.892], [3.627, 2.74, 14.504], [8.852, 8.685, 16.526], [8.706, 0.067, 15.064], [1.249, 5.383, 17.451], [9.148, 6.719, 14.224], [8.623, 3.422, 16.654], [2.664, 9.655, 14.089], [8.09, 0.215, 17.434], [0.509, 5.048, 15.653], [3.53, 8.443, 16.141], [5.841, 9.526, 14.158], [7.854, 0.603, 13.297], [8.082, 5.992, 14.668], [7.999, 9.944, 16.16], [1.86, 4.8, 14.35]]}, "structure_after_r2SCAN": {"cell_angstrom": [10.5, 10.5, 28.0], "elements": "O O Si O O O O Si O O O Si O O O Si O Si Si O O O O O O O Si O Si Si O O O Si O O Si O Si O Si O O O O Si O O Si O Si O O O O Si O O Si O O Si Si O O Si Si O Si Si O O O O Hf O O O O O O O O O Hf Hf O Hf Hf O O Hf O Hf O O O Hf O Hf Hf O O O O O O Hf Hf O O O Hf Hf O O Hf O Hf O O Hf O O O Hf O O O O Hf Hf O Hf O O O Hf O O O O Hf Hf O O O O O O O B B Mg O Mg B Mg Mg O B O", "tags": "100010011000011001001011001001101010111110011001111100111000010011110011221211122212221211122112112121212221221112121211222212211112221121112121111111111111111111", "positions_angstrom": [[6.364, 9.09, 9.834], [10.329, 9.98, 5.422], [3.38, 1.358, 6.126], [6.757, 5.049, 8.319], [0.804, 9.326, 9.846], [6.169, 8.656, 5.622], [4.841, 9.188, 7.805], [3.541, 8.447, 11.65], [3.914, 4.357, 12.412], [3.032, 5.545, 5.197], [8.821, 7.913, 5.498], [7.364, 7.682, 6.166], [7.902, 3.769, 6.35], [8.346, 7.736, 10.496], [3.148, 2.092, 10.382], [0.332, 0.782, 6.241], [10.494, 8.426, 7.531], [4.163, 2.078, 9.132], [10.331, 9.633, 8.62], [9.469, 2.91, 8.347], [9.347, 4.132, 10.735], [4.723, 3.605, 8.947], [5.614, 5.436, 10.648], [5.204, 0.861, 9.449], [10.488, 4.592, 6.642], [1.016, 7.548, 5.232], [10.289, 3.502, 9.612], [3.54, 8.05, 5.86], [9.413, 3.357, 6.786], [4.748, 5.664, 11.987], [1.558, 0.467, 11.791], [0.295, 0.471, 7.844], [0.576, 2.253, 10.236], [10.304, 8.426, 5.9], [3.788, 6.88, 11.593], [1.853, 0.997, 5.805], [0.836, 9.57, 11.433], [4.267, 9.149, 12.905], [2.805, 3.769, 13.478], [7.664, 4.444, 12.624], [1.792, 1.962, 11.226], [9.912, 2.078, 5.918], [6.963, 6.157, 5.862], [6.952, 3.234, 10.378], [0.847, 4.64, 9.118], [3.625, 4.202, 5.964], [1.872, 6.428, 7.363], [1.936, 8.549, 12.081], [7.731, 8.54, 9.211], [3.802, 9.214, 10.251], [6.048, 4.315, 9.584], [9.824, 9.454, 11.966], [3.558, 1.579, 7.732], [3.666, 2.724, 5.274], [8.582, 1.994, 12.177], [5.012, 9.755, 9.307], [6.056, 0.976, 14.033], [4.324, 0.111, 5.658], [2.386, 6.914, 5.879], [5.187, 4.408, 6.331], [7.48, 7.823, 7.765], [8.559, 8.386, 11.993], [4.714, 9.126, 6.203], [2.556, 3.998, 7.187], [9.093, 7.164, 12.892], [6.916, 5.146, 13.845], [8.138, 3.362, 11.52], [1.786, 2.843, 12.57], [6.7, 4.818, 6.708], [1.29, 4.928, 7.599], [5.72, 6.08, 13.234], [8.768, 9.774, 8.99], [6.503, 5.582, 22.498], [1.253, 8.336, 20.738], [1.207, 3.326, 17.98], [1.245, 5.608, 20.546], [2.422, 7.93, 15.318], [3.935, 9.653, 15.663], [8.807, 2.519, 15.346], [4.757, 8.337, 20.726], [4.756, 0.362, 20.541], [6.504, 0.331, 22.494], [9.505, 6.833, 18.473], [3.001, 5.583, 22.492], [10.006, 9.455, 21.035], [8.251, 1.618, 22.131], [6.343, 4.018, 14.847], [8.252, 6.867, 22.128], [1.409, 0.021, 18.362], [0.794, 2.834, 16.092], [10.233, 6.832, 14.928], [4.753, 1.62, 22.125], [4.752, 3.086, 20.736], [5.064, 9.818, 17.447], [6.31, 4.241, 18.964], [10.003, 8.02, 22.563], [2.96, 4.064, 19.009], [8.71, 1.206, 18.665], [6.501, 8.023, 22.55], [4.847, 6.012, 18.211], [4.753, 6.872, 22.12], [0.896, 10.08, 14.315], [6.501, 2.772, 22.559], [0.062, 1.712, 18.633], [1.249, 3.083, 20.735], [10.0, 5.578, 22.498], [8.259, 8.332, 20.738], [8.245, 8.368, 18.176], [9.998, 4.202, 21.028], [10.0, 2.77, 22.556], [3.301, 9.775, 18.682], [10.058, 4.267, 19.0], [8.276, 5.1, 18.326], [3.0, 4.204, 21.028], [9.803, 9.703, 18.991], [3.006, 8.022, 22.549], [0.442, 8.632, 15.701], [10.006, 0.33, 22.507], [10.413, 1.266, 15.102], [1.153, 8.434, 17.609], [3.0, 2.772, 22.555], [3.006, 9.455, 21.024], [8.258, 0.356, 20.55], [4.754, 5.607, 20.542], [4.597, 4.306, 17.098], [1.251, 1.619, 22.127], [3.007, 0.331, 22.492], [9.081, 4.64, 16.472], [3.163, 6.782, 18.851], [6.879, 6.7, 18.096], [5.379, 2.347, 15.164], [6.503, 4.204, 21.03], [8.249, 3.079, 20.735], [1.25, 6.869, 22.127], [6.634, 9.443, 15.906], [4.461, 7.715, 16.827], [8.25, 5.607, 20.546], [1.231, 6.662, 18.6], [5.207, 1.4, 17.114], [2.618, 1.781, 18.068], [1.248, 0.36, 20.546], [0.418, 0.134, 16.622], [6.51, 9.455, 21.024], [4.468, 2.865, 18.393], [6.482, 9.356, 18.863], [7.358, 9.205, 12.684], [8.123, 2.906, 17.641], [3.635, 2.685, 14.417], [8.893, 8.623, 16.322], [8.728, -0.001, 14.873], [1.294, 5.295, 17.25], [9.079, 6.722, 14.171], [8.671, 3.331, 16.397], [2.704, 9.564, 13.956], [8.106, 0.146, 17.226], [0.533, 4.991, 15.456], [3.56, 8.312, 15.954], [5.848, 9.45, 14.012], [7.802, 0.604, 13.154], [7.95, 6.116, 14.645], [8.029, 9.867, 15.964], [1.974, 4.846, 14.246]]}, "run_times": ["melt and quench of 2 cells with the learned potential PET-MAD, 64 runs (162 atoms): 2,674 to 4,575 s each on 4 vCPUs (AMD EPYC, Intel Xeon).", "r²SCAN relaxation, 128 runs (162 atoms): 99 to 1,332 s each on 16 vCPUs (AMD EPYC, Intel Xeon).", "HSE06 single point, 4 runs (162 atoms): 365 to 832 s each on 16 vCPUs (AMD EPYC, Intel Xeon)."]}